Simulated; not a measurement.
{"formula": "Hf3Zr3NiBi2", "space_group": "P-62m", "property": "relaxed structure and formation energy", "method": {"name": "r²SCAN", "program": "our DFT code", "known_error": "On compounds other than oxides and halides in our tests, it missed measured formation enthalpies by 0.06 eV per atom and volumes by 1.6% on average. Its competing phases and elements may have used any of our builds. Put on one zero, their energies agreed within 0.13 meV per atom in nine of ten, but about one magnetic run in fifty ended in another state."}, "notes": ["A learned potential took the relaxation's first steps, and DFT finished it. No distortion of lower symmetry was looked for, except any that an order of spins or orbitals brings, so the crystal may be unstable against one.", "The values with spin–orbit coupling rest on a further run, with no atom moved. All the others leave it out. In our tests on six compounds, our DFT code and VASP differed by 0.01 eV per atom on average in the coupling's effect on the formation energy.", "The hull is built from a list of measured and predicted phases of these elements, in the same method. Most of those were relaxed by a learned potential and then loosely by DFT, which in a few left the potential's cell as it was.", "In our tests the cohesive energies of 22 transition metals missed by 0.4 eV per atom on average, and a compound carries its elements' errors in proportion.", "Without spin–orbit coupling, which lowers free atoms of Tl, Pb, Bi and Po, the cohesive energy is too high.", "The states at the Fermi level are averaged over about 0.1 eV.", "Our list of phases has no other structure of this formula, so none was compared."], "values": {"formation_energy_eV_per_atom": -0.423, "energy_above_hull_meV_per_atom": 0, "cohesive_energy_eV_per_atom": 5.46, "band_gap_eV": 0.0, "states_at_fermi_level_per_eV_per_atom": 0.63, "unenhanced_sommerfeld_coefficient_mJ_per_K2_per_mol_of_atoms": 1.47, "density_g_per_cm3": 10.91, "volume_Å3_per_atom": 21.74, "magnetic_order": "none", "formation_energy_with_spin_orbit_eV_per_atom": -0.404, "band_gap_with_spin_orbit_eV": 0.0, "states_at_fermi_level_with_spin_orbit_per_eV_per_atom": 0.63, "dimensions_of_bonding": 3, "is_polar": false, "nearest_neighbours_Å": {"Hf–Ni": 2.59, "Zr–Bi": 3.03}, "neighbours": {"Hf": "2 Ni at 2.59 Å (91° apart), 2 Bi at 3.07 Å, 4 Hf (2 at 3.15 and 2 at 3.70 Å) and 6 Zr (4 at 3.26 and 2 at 3.45 Å)", "Zr": "4 Bi at 3.03 Å, 1 Ni at 3.08 Å, 6 Hf (4 at 3.26 and 2 at 3.45 Å) and 2 Zr at 3.70 Å", "Ni": "6 Hf at 2.59 Å and 3 Zr at 3.08 Å", "Bi": "6 Zr at 3.03 Å and 3 Hf at 3.07 Å"}, "shortest_distances_of_other_pairs_Å": {"Ni–Ni": 3.7, "Bi–Bi": 3.7}, "lowest_mixture_of_other_formulas": [{"formula": "Hf6NiBi2", "space_group": "P-62m", "share_of_atoms": 0.5, "formation_energy_eV_per_atom": -0.308, "structure_is_from": "the Materials Project"}, {"formula": "Zr6NiBi2", "space_group": "P-62m", "share_of_atoms": 0.5, "formation_energy_eV_per_atom": -0.439, "structure_is_from": "the Materials Project"}], "energy_above_that_mixture_meV_per_atom": -50}, "structure": {"cell": {"a": 7.815, "c": 3.699}, "sites": [["Hf", "3f", 0.2327, 0, 0], ["Zr", "3g", 0.6058, 0, 0.5], ["Ni", "1b", 0, 0, 0.5], ["Bi", "2c", "1/3", "2/3", 0]], "relaxed_in": "r²SCAN", "before_relaxation": {"source": "a calculated one from the Open Quantum Materials Database", "space_group": "P-62m", "cell": {"a": 7.868, "c": 3.682}, "sites": [["Hf", "3f", 0.2339, 0, 0], ["Zr", "3g", 0.6067, 0, 0.5], ["Ni", "1b", 0, 0, 0.5], ["Bi", "2c", "1/3", "2/3", 0]]}}, "notes_on_the_results": {"notes": ["The formation energy is relative to hcp Hf, ω-Zr (lower in r²SCAN than its usual form), ferromagnetic fcc Ni and rhombohedral Bi.", "The relaxed crystal is itself among the listed phases, one from OQMD.", "No lower state came from starting with parallel or opposed spins."]}, "run_times": {"relaxation_and_ground_state": ["The learned potential PET-OMat, first guess at the structure, which DFT may not use (9 atoms): 18 s on 4 vCPUs (AMD EPYC).", "Our DFT code, r²SCAN single point, 8 runs (9 atoms): from 15 s (250 k-points, light settings) to 40 s (250 k-points, spin-polarised, light settings) on 4 vCPUs (AMD EPYC), summing to 3.3 min.", "Our DFT code, r²SCAN single point, 4 runs (18 atoms, spin-polarised, light settings): from 28 s (5×5×5 k-mesh) to 64 s (180 k-points) on 16 vCPUs (AMD EPYC), summing to 3.0 min.", "Our DFT code, r²SCAN relaxation (9 atoms, 250 k-points, 4 steps): 32 s on 4 vCPUs (AMD EPYC).", "Our DFT code, r²SCAN relaxation (9 atoms, 637 k-points, 4 steps): 21 s on 16 vCPUs (AMD EPYC).", "Our DFT code, r²SCAN single point with band energies (9 atoms, 275 k-points, bands at 132 k-points): 16 s on 16 vCPUs (AMD EPYC).", "Our DFT code, r²SCAN single point with density of states (9 atoms, 128 k-points, 1,024-point k-mesh for the density of states): 28 s on 4 vCPUs (AMD EPYC).", "Our DFT code, r²SCAN+SOC single point with density of states (9 atoms, 128 k-points, 1,024-point k-mesh for the density of states): 40 s on 16 vCPUs (AMD EPYC).", "Together these used 87 vCPU-minutes."]}}